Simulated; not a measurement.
{"series": "Wet etching by HF, with 4 further water molecules: Si–NHSiH₃, with NH₂ or F on the centre", "what_changes": "the number of F groups on the centre", "about": "These values are gathered from the members' own records, and the series may have further members that aren't given here. A pair of members is compared in the methods that have both. The methods disagree on it if two put it in opposite orders, each by more than any stated margin, and it's otherwise too close to tell if one is within that margin. Signs are counted likewise. A percentage is null where the mean size is within the margin. Agreement between methods doesn't show that they're right.", "quantities": [{"quantity": "the free-energy barrier at 25 °C, in kJ/mol, as the largest rise from the separate reactants, their complex or an intermediate", "methods_and_checks": ["Each cluster is a free molecule, whose name gives the bond that breaks after a dash, or as atoms 1 and 2 of its SMILES, and one step's rate isn't a film's etch rate. The functionals' values are def2-TZVPD single points by PySCF 2.15.1, in SMD water unless another continuum is named, on B3LYP-D4's structures, which a learned potential proposed, and with B3LYP-D4's vibrations. Any CCSD(T) is Psi4 1.11's DLPNO, with MP2's correction to the basis limit and ωB97M-V's solvation. The separate reactants are the cluster alone, and the etchant with its waters, each at 1 mol/L but for water, which is pure. Every method's barrier is along the path whose top is the lowest found by ωB97M-V, though it may start from a minimum beside that path, and every method's highest free energy is on that same path, which needn't be the lowest by the other methods. These calculations missed their check against measurements. ωB97M-V's barriers are 13 kJ/mol (17%) off on average for molecules in water, and order 49 of 53 clearly different pairs rightly, but its differences are about as far off as the measured ones are large. Against films' etch rates it's 27 kJ/mol (30%) off for Si, Ge and their compounds, and 44 (54%) too low for metals' oxides. It orders only 24 of 35 clear pairs of films rightly, and wrongly makes nitride faster than silica in dilute HF, and Ge slower than Si in H₂O₂."]}, {"quantity": "the path's highest free energy above the separate reactants at 25 °C, in kJ/mol", "methods_and_checks": ["Each cluster is a free molecule, whose name gives the bond that breaks after a dash, or as atoms 1 and 2 of its SMILES, and one step's rate isn't a film's etch rate. The functionals' values are def2-TZVPD single points by PySCF 2.15.1, in SMD water unless another continuum is named, on B3LYP-D4's structures, which a learned potential proposed, and with B3LYP-D4's vibrations. Any CCSD(T) is Psi4 1.11's DLPNO, with MP2's correction to the basis limit and ωB97M-V's solvation. The separate reactants are the cluster alone, and the etchant with its waters, each at 1 mol/L but for water, which is pure. Every method's barrier is along the path whose top is the lowest found by ωB97M-V, though it may start from a minimum beside that path, and every method's highest free energy is on that same path, which needn't be the lowest by the other methods. These calculations missed their check against measurements. ωB97M-V's barriers are 13 kJ/mol (17%) off on average for molecules in water, and order 49 of 53 clearly different pairs rightly, but its differences are about as far off as the measured ones are large. Against films' etch rates it's 27 kJ/mol (30%) off for Si, Ge and their compounds, and 44 (54%) too low for metals' oxides. It orders only 24 of 35 clear pairs of films rightly, and wrongly makes nitride faster than silica in dilute HF, and Ge slower than Si in H₂O₂."], "members": [{"member": "Si(NH₂)₂F–NHSiH₃", "ωB97M-V": 19.8, "PBE0-D3(BJ)": 21.4, "r²SCAN-D4": 14.9, "LC-ωPBE-D3(BJ)": 20.4, "ωB97M-V in C-PCM": 31.6}, {"member": "SiF₃–NHSiH₃", "ωB97M-V": 29.2, "PBE0-D3(BJ)": 33.3, "r²SCAN-D4": 25.9, "LC-ωPBE-D3(BJ)": 34.1, "CCSD(T)": 36.9, "ωB97M-V in C-PCM": 38.1}], "agreement": {"margin": 4.0, "all methods": {"on_each_member's_sign": {"agree": 2, "disagree": 0}, "on_each_pair's_order": {"agree": 1, "disagree": 0}}, "PBE0-D3(BJ) against ωB97M-V": {"on_each_member's_sign": {"agree": 2, "disagree": 0}, "on_each_pair's_order": {"agree": 1, "disagree": 0}, "mean_difference": 2.85, "mean_absolute_difference_as_percent_of_the_mean_size": 11.6, "mean_absolute_difference_in_changes_between_members_as_percent_of_their_mean_size": 26.6}, "r²SCAN-D4 against ωB97M-V": {"on_each_member's_sign": {"agree": 2, "disagree": 0}, "on_each_pair's_order": {"agree": 1, "disagree": 0}, "mean_difference": -4.1, "mean_absolute_difference_as_percent_of_the_mean_size": 16.7, "mean_absolute_difference_in_changes_between_members_as_percent_of_their_mean_size": 17.0}, "LC-ωPBE-D3(BJ) against ωB97M-V": {"on_each_member's_sign": {"agree": 2, "disagree": 0}, "on_each_pair's_order": {"agree": 1, "disagree": 0}, "mean_difference": 2.75, "mean_absolute_difference_as_percent_of_the_mean_size": 11.2, "mean_absolute_difference_in_changes_between_members_as_percent_of_their_mean_size": 45.7}, "ωB97M-V in C-PCM against ωB97M-V": {"on_each_member's_sign": {"agree": 2, "disagree": 0}, "on_each_pair's_order": {"agree": 1, "disagree": 0}, "mean_difference": 10.4, "mean_absolute_difference_as_percent_of_the_mean_size": 42.2, "mean_absolute_difference_in_changes_between_members_as_percent_of_their_mean_size": 30.9}}}, {"quantity": "the free energy of the whole reaction with the neutral reagent, between separate molecules with no explicit water at 25 °C, in kJ/mol", "methods_and_checks": ["Each cluster is a free molecule, whose name gives the bond that breaks after a dash, or as atoms 1 and 2 of its SMILES, and one step's rate isn't a film's etch rate. The functionals' values are def2-TZVPD single points by PySCF 2.15.1, in SMD water unless another continuum is named, on B3LYP-D4's structures, which a learned potential proposed, and with B3LYP-D4's vibrations. Any CCSD(T) is Psi4 1.11's DLPNO, with MP2's correction to the basis limit and ωB97M-V's solvation. The separate reactants are the cluster alone, and the etchant with its waters, each at 1 mol/L but for water, which is pure.", "Against eight measured equilibria, ωB97M-V's net reactions are 28 kJ/mol (109%) too favourable for the four in which HF replaces a borate's OH, and 6 (47%) off on average for the rest.", "Against the NBS tables (Wagman et al., J. Phys. Chem. Ref. Data 11, Suppl. 2, 1982), ωB97M-V in SMD hydrates a lone HF 14 kJ/mol (43%) too weakly, and a water 4 kJ/mol (16%) too strongly, which by itself makes the side with HF too high."], "members": [{"member": "Si(NH₂)₂F–NHSiH₃", "ωB97M-V": -77.1, "PBE0-D3(BJ)": -72.6, "r²SCAN-D4": -81.5, "LC-ωPBE-D3(BJ)": -72.2, "CCSD(T)": -76.4, "ωB97M-V in C-PCM": -78.3}, {"member": "SiF₃–NHSiH₃", "ωB97M-V": -42.2, "PBE0-D3(BJ)": -39.2, "r²SCAN-D4": -49.1, "LC-ωPBE-D3(BJ)": -36.0, "CCSD(T)": -45.0, "ωB97M-V in C-PCM": -45.2}], "agreement": {"margin": 4.0, "all methods": {"on_each_member's_sign": {"agree": 2, "disagree": 0}, "on_each_pair's_order": {"agree": 1, "disagree": 0}}, "PBE0-D3(BJ) against ωB97M-V": {"on_each_member's_sign": {"agree": 2, "disagree": 0}, "on_each_pair's_order": {"agree": 1, "disagree": 0}, "mean_difference": 3.75, "mean_absolute_difference_as_percent_of_the_mean_size": 6.3, "mean_absolute_difference_in_changes_between_members_as_percent_of_their_mean_size": 4.3}, "r²SCAN-D4 against ωB97M-V": {"on_each_member's_sign": {"agree": 2, "disagree": 0}, "on_each_pair's_order": {"agree": 1, "disagree": 0}, "mean_difference": -5.65, "mean_absolute_difference_as_percent_of_the_mean_size": 9.5, "mean_absolute_difference_in_changes_between_members_as_percent_of_their_mean_size": 7.2}, "LC-ωPBE-D3(BJ) against ωB97M-V": {"on_each_member's_sign": {"agree": 2, "disagree": 0}, "on_each_pair's_order": {"agree": 1, "disagree": 0}, "mean_difference": 5.55, "mean_absolute_difference_as_percent_of_the_mean_size": 9.3, "mean_absolute_difference_in_changes_between_members_as_percent_of_their_mean_size": 3.7}, "CCSD(T) against ωB97M-V": {"on_each_member's_sign": {"agree": 2, "disagree": 0}, "on_each_pair's_order": {"agree": 1, "disagree": 0}, "mean_difference": -1.05, "mean_absolute_difference_as_percent_of_the_mean_size": 2.9, "mean_absolute_difference_in_changes_between_members_as_percent_of_their_mean_size": 10.0}, "ωB97M-V in C-PCM against ωB97M-V": {"on_each_member's_sign": {"agree": 2, "disagree": 0}, "on_each_pair's_order": {"agree": 1, "disagree": 0}, "mean_difference": -2.1, "mean_absolute_difference_as_percent_of_the_mean_size": 3.5, "mean_absolute_difference_in_changes_between_members_as_percent_of_their_mean_size": 5.2}}}]}